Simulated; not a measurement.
{"formula": "BaMgIn2", "space_group": "R-3m", "property": "orbital make-up of the electronic states", "method": {"name": "r²SCAN, with Löwdin's projections of the states", "program": "our DFT code", "known_error": "In our tests on 61 crystals, our DFT code and VASP agreed within 0.05 eV on a centre and 1 point on a share nine times in ten, but another choice of orbitals often changes a share by 10 to 60% of itself, and typically moves a centre by 0.1 eV, or by 0.3 for an early metal's d and 0.7 for a metal's p."}, "notes": ["Our DFT code projects the states on free atoms' orbitals, made orthogonal by Löwdin's method, and our own script averages over energy, so counts and shares are approximate.", "A shell's centre is the mean energy of the middle 80% of its filled states, over all its element's atoms, and its marks are the means around their 10% and 90% points. Its count includes its share of the bonds, so a formally empty shell has one too.", "Energies are from the Fermi level, and states are counted down to −17 eV. A shell may have gaps between its marks, so its centre is a mean and needn't be a level. Weight in a distant band can pull a mark far out, and the centre too.", "Densities of states are of both spins, and are converged to about 5%, except beside narrow peaks and in dips. Those at the Fermi level are averaged over about 0.1 eV, so beside a steep edge they take in its tail.", "The rest of the states lies in shells that aren't named, such as most elements' outer s, or in no orbital, as between the atoms. Most metals' empty p shells aren't projected on, so their neighbours' counts and shares take in part of that weight.", "The empty d shell of Ba is projected on for the shares, and not for the counts.", "The d shell of Ba is wide enough to take in part of the neighbours' states, so its weight at the Fermi level can be too high.", "These states are calculated without spin–orbit coupling, which would split Ba 5p and In 5p."], "values": {"filled_shells": {"Ba 5p": {"electrons_per_atom": 6.0, "centre_eV": -13.98, "lower_mark_eV": -14.1, "upper_mark_eV": -13.9}, "In 5s": {"electrons_per_atom": 1.5, "centre_eV": -5.14, "lower_mark_eV": -7.3, "upper_mark_eV": -1.8}, "In 5p": {"electrons_per_atom": 2.8, "centre_eV": -1.83, "lower_mark_eV": -5.7, "upper_mark_eV": -0.4}}, "states_at_the_fermi_level_per_eV_per_atom": 0.51, "mean_states_per_eV_per_atom_in_ranges_from_the_fermi_level": {"−1.5 to 0 eV": 0.64, "−0.3 to 0 eV": 0.4, "0 to 0.3 eV": 0.44, "0 to 1.5 eV": 0.47}, "shares_at_the_fermi_level_percent": {"Ba 5d": 44, "In 5p": 44, "In 5s": 3, "the rest": 9}, "states_at_the_fermi_level_per_eV_per_atom_of_its_element": {"Ba 5d": 0.9, "In 5s": 0.029, "In 5p": 0.45}}, "structure": {"cell": {"a": 4.92, "c": 18.821}, "sites": [["Ba", "3a", 0, 0, 0], ["Mg", "3b", 0, 0, 0.5], ["In", "6c", 0, 0, 0.2115]], "relaxed_in": "r²SCAN", "starting_structure": "a calculated one from the Alexandria database"}, "ground_state": {"method": "r²SCAN", "program": "our DFT code", "energy_above_hull_meV_per_atom": 82, "magnetic_order": "none"}, "notes_on_the_results": {"notes": ["Within 1.5 eV of the Fermi level the density of states, per eV and atom and averaged over about 0.1 eV, is highest (0.88) at −0.75 eV. It stays above half of that from −1.58 to −0.33 eV, which reaches beyond those 1.5 eV. Within 1.5 eV of the Fermi level it is lowest (0.33) at −0.20 eV."]}, "run_times": {"this_property": ["Our DFT code, r²SCAN single point with density of states, 2 runs (4 atoms, 9×9×9 k-mesh, 16×16×16 k-mesh for the density of states): 11 to 12 s each on 16 vCPUs (AMD EPYC).", "Of these, the runs added for the analysis of the shells (methods run: r²SCAN) used 2.9 vCPU-minutes.", "Of these, the runs added for the analysis of the Fermi level (methods run: r²SCAN) used 3.2 vCPU-minutes.", "A calculation may also rest on runs that weren't added for it."]}}